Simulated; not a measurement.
{"formula": "YSc5Mg6", "space_group": "Immm", "property": "relaxed structure and formation energy", "method": {"name": "r²SCAN", "program": "dft", "known_error": "On alloys and other crystals with few anions or none in our tests, it missed measured formation enthalpies by 0.05 eV per atom and volumes by 1.5% on average. Its competing phases and elements may have used any of our builds. Put on one zero, their energies agreed within 0.13 meV per atom in nine of ten, but about one magnetic run in fifty ended in another state."}, "notes": ["A learned potential took the relaxation's first steps, and DFT finished it. No distortion of lower symmetry was looked for, except any that an order of spins or orbitals brings, so the crystal may be unstable against one.", "The hull is built from a list of measured and predicted phases of these elements, in the same method. Most of those were relaxed by a learned potential and then loosely by DFT, which in a few left the potential's cell as it was.", "In our tests the cohesive energies of 22 transition metals missed by 0.4 eV per atom on average, and a compound carries its elements' errors in proportion.", "The states at the Fermi level are averaged over about 0.1 eV.", "A label such as Sc1 counts that element's sites, in the structure's order.", "The formation energy is relative to hcp Y (ferromagnetic in r²SCAN, unlike the real metal; the moments lower that metal by about 40 meV per Y atom), hcp Sc (ferromagnetic in r²SCAN, unlike the real metal; the moments lower that metal by about 40 meV per Sc atom) and hcp Mg.", "Our list of phases has no other structure of this formula, so none was compared."], "values": {"formation_energy_eV_per_atom": -0.041, "energy_above_hull_meV_per_atom": 13, "cohesive_energy_eV_per_atom": 2.92, "band_gap_eV": 0.0, "states_at_fermi_level_per_eV_per_atom": 1.16, "unenhanced_sommerfeld_coefficient_mJ_per_K2_per_mol_of_atoms": 2.73, "density_g_per_cm3": 2.64, "volume_Å3_per_atom": 24.04, "magnetic_order": "none", "dimensions_of_bonding": 3, "is_polar": false, "nearest_neighbours_Å": {"Sc–Mg": 3.1, "Y–Mg": 3.2}, "neighbours": {"Y": "8 Mg (4 at 3.20 and 4 at 3.21 Å) and 6 Sc (4 at 3.60 and 2 at 3.66 Å)", "Sc1": "8 Mg (4 at 3.10 and 4 at 3.17 Å), 4 Sc at 3.63 Å and 2 Y at 3.66 Å", "Sc2": "8 Mg (2 at 3.11, 4 at 3.12 and 2 at 3.13 Å) and 6 Sc (2 at 3.63, 2 at 3.64 and 2 at 3.66 Å)", "Sc3": "8 Mg (2 at 3.11 and 6 at 3.18 Å), 2 Y at 3.60 Å and 4 Sc (2 at 3.64 and 2 at 3.66 Å)", "Mg1": "6 Sc (2 at 3.10, 2 at 3.11 and 2 at 3.18 Å), 2 Y at 3.20 Å and 5 Mg (1 at 3.49 and 4 at 3.66 Å)", "Mg2": "7 Sc at 3.11 to 3.18 Å, 1 Y at 3.21 Å and 6 Mg at 3.56 to 3.75 Å"}, "lowest_mixture_of_other_formulas": [{"formula": "Sc4Mg3", "space_group": "I4/mmm", "share_of_atoms": 0.729, "formation_energy_eV_per_atom": -0.036, "structure_is_from": "Alexandria"}, {"formula": "YMg2", "space_group": "P6_3/mmc", "share_of_atoms": 0.188, "formation_energy_eV_per_atom": -0.108, "structure_is_from": "the Materials Project"}, {"formula": "YMg3", "space_group": "Fm-3m", "share_of_atoms": 0.083, "formation_energy_eV_per_atom": -0.097, "structure_is_from": "the Materials Project"}], "energy_above_that_mixture_meV_per_atom": 13}, "structure": {"cell": {"a": 5.126, "b": 7.32, "c": 15.378}, "sites": [["Y", "2a", 0, 0, 0], ["Sc", "2d", 0.5, 0, 0.5], ["Sc", "4i", 0, 0, 0.3327], ["Sc", "4j", 0.5, 0, 0.1648], ["Mg", "4h", 0, 0.2382, 0.5], ["Mg", "8l", 0, 0.2559, 0.1699]], "relaxed_in": "r²SCAN", "before_relaxation": {"source": "a calculated one from the Alexandria database", "space_group": "Immm", "cell": {"a": 5.132, "b": 7.272, "c": 15.395}, "sites": [["Y", "2a", 0, 0, 0], ["Sc", "2d", 0.5, 0, 0.5], ["Sc", "4i", 0, 0, 0.333], ["Sc", "4j", 0.5, 0, 0.1644], ["Mg", "4h", 0, 0.2385, 0.5], ["Mg", "8l", 0, 0.2555, 0.17]]}}, "notes_on_the_results": {"notes": ["The relaxed crystal is itself among the listed phases, one from Alexandria.", "No lower state came from starting with parallel or opposed spins. The first, coarse run had moments, which died in the relaxation."]}, "run_times": {"relaxation_and_ground_state": ["The learned potential PET-MAD, first guess at the structure, which DFT may not use (12 atoms): 11 s on 4 vCPUs (AMD EPYC).", "r²SCAN single point, 18 runs (12 atoms): from 11 s (135 k-points, light settings) to 1.7 min (135 k-points, spin-polarised, light settings) on 4 vCPUs (AMD EPYC), summing to 15 min.", "r²SCAN single point (12 atoms, 320 k-points): 10 s on 16 vCPUs (AMD EPYC).", "r²SCAN relaxation, 2 runs (12 atoms, 135 k-points, spin-polarised, 6 steps): 42 to 52 s each on 16 vCPUs (AMD EPYC).", "r²SCAN single point with band energies (12 atoms, 160 k-points, bands at 162 k-points): 13 s on 16 vCPUs (AMD EPYC).", "Together these used 91 vCPU-minutes."]}}